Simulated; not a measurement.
{"molecule": "MeCH=NH", "what": "The cross section and rate for the ionisation of ethanimine by electrons, with its polarisability, in the gas", "formula": "C2H5N", "smiles": "CC=N", "about": "Each species is calculated as one molecule in vacuum, in its lowest form found. Molecules are chosen to fill series, and some have never been made.", "series": ["The ions of the imines X=NH, in the gas"], "method": {"structure": "The lowest form found of the neutral, a singlet, from starts that the learned potential OrbMol-v2 proposed. It was relaxed in ωB97X-D3(BJ), in PySCF.", "cross_section": "The binary-encounter-Bethe (BEB) model of Kim and Rudd (Phys. Rev. A 50, 3954), a formula with no fitted constant, on the binding and kinetic energies of Hartree–Fock orbitals from PySCF 2.15.1. Those are in def2-TZVP. The level with the largest share (99%) of the orbital that ωB97X-D3(BJ)'s ion lacks is moved to ωB97M-V's vertical ionisation energy, as is any that lies above that, and the others keep Hartree–Fock's energies, which are often too deep. The rates depend strongly on those levels, so they're rougher than the peak. It's the total over all the ions that a collision gives, but leaves out excitation followed by autoionisation. Orbitals of like energies are listed together.", "on_G₀W₀'s_levels": "The same sum, on ωB97X-D3(BJ)'s orbitals in that basis, with their binding energies from PySCF's G₀W₀ (density-fitted, by analytic continuation), and with no level moved. Each estimates a band of the photoelectron spectrum, without spin–orbit coupling, though beyond about 20 eV a real band often breaks up into satellites. Levels that DFT puts deeper than 40 eV only keep DFT's energies, and are marked so. A level's make-up is Löwdin's, in the free atoms' orbitals.", "dipole_and_polarisability": "ωB97M-V without its VV10 term, in PySCF, with all electrons in x2c-TZVPPall and diffuse functions. The polarisability is the electronic part alone, from the dipole in small static fields."}, "checks_against_measurements": ["On 13 measured peak cross sections of main-group molecules (etchants, CO2 and halides of Si, Ga, Ge and Sn), BEB on Hartree–Fock's levels is off by a mean of 1.54 Å² (20.6%), and it misses the limits that were set beforehand (20% in values, 50% in their differences, and 85% of those with the right sign). Its mean signed error is -9.8%, and its largest is 3.71 Å². Its differences between related molecules are 38% off, and 10 of the 11 that are clearly not zero have the right sign. On those 13, BEB on G₀W₀'s levels is off by 22.7%, and misses the limits too. On 7 more (alcohols, oxides of nitrogen and C2H2), which are too few to judge, the two are off by 12.5% and 20.6%, or 16.1% and 19.5% with a rough value for SiMe4.", "The rates, and the cross sections away from the peak, aren't checked.", "On 240 measured photoelectron bands up to 20 eV, of 50 small closed-shell molecules with no metal (matched in order), G₀W₀ is off by a mean of 0.24 eV (1.6%) and at most 1.0 eV, which passes the limit of 3% that was set beforehand. On 58 measured first bands of closed shells, many with heavy atoms, G₀W₀ is off by a mean of 0.15 eV (1.3%) and at most 0.5 eV, which passes the limit of 3% that was set beforehand. Radicals' aren't checked.", "On 16 measured polarisabilities (of hydrides, halides, three metallocenes and OsO4), ωB97M-V is off by a mean of 0.31 Å³ (3.6%), which passes the limit of 6% that was set beforehand, as do its trends. Its mean signed error is -2.2%, and its largest is 0.93 Å³. Its differences between related molecules are 11% off, and 23 of the 23 that are clearly not zero have the right sign."], "vertical_ionisation_energy_eV": {"ωB97M-V": 10.21, "PBE0-D3(BJ)": 10.06, "r²SCAN-D4": 9.96, "B2GP-PLYP-D3(BJ)": 10.24, "CCSD(T)": 10.29}, "Hartree–Fock_orbitals_[binding_eV,kinetic_eV,electrons]": [[11.4, 43.7, 2, "moved to the ionisation energy"], [11.7, 35.2, 2], [14.8, 29.3, 2], [15.4, 39.7, 2], [15.8, 25.6, 2], [18.9, 33.0, 2], [21.1, 38.9, 2], [27.0, 37.9, 2], [32.9, 52.0, 2], [306.2, 435.9, 4], [423.1, 602.0, 2]], "BEB_cross_section_Å²": {"12 eV": 0.214, "15 eV": 0.792, "20 eV": 2.23, "30 eV": 4.56, "50 eV": 6.63, "70 eV": 7.14, "100 eV": 7.03, "200 eV": 5.66, "500 eV": 3.35, "1000 eV": 2.04}, "its_peak": {"eV": 78, "Å²": 7.17}, "BEB_rate_coefficient_for_Maxwellian_electrons_m³_per_s": {"kT = 2 eV": {"value": 1.3e-16, "with_the_methods'_highest_and_lowest_ionisation_energies": [1.3e-16, 1.5e-16]}, "kT = 3 eV": {"value": 1.2e-15, "with_the_methods'_highest_and_lowest_ionisation_energies": [1.1e-15, 1.2e-15]}, "kT = 5 eV": {"value": 8.1e-15, "with_the_methods'_highest_and_lowest_ionisation_energies": [8e-15, 8.4e-15]}, "kT = 10 eV": {"value": 4.5e-14, "with_the_methods'_highest_and_lowest_ionisation_energies": [4.5e-14, 4.6e-14]}}, "on_G₀W₀'s_levels": {"G₀W₀_levels_[binding_eV,kinetic_eV,electrons,make-up]": [[10.4, 45.2, 2, "64% N 2p"], [11.7, 37.2, 2, "53% N 2p, 37% C 2p"], [14.2, 30.1, 2, "54% C 2p, 39% H 1s"], [14.3, 40.0, 2, "59% C 2p, 22% N 2p"], [15.1, 26.4, 2, "62% C 2p, 28% H 1s"], [17.6, 33.3, 2, "39% C 2p, 32% N 2p"], [19.3, 39.6, 2, "31% H 1s, 24% C 2s"], [23.9, 38.9, 2, "44% C 2s, 27% H 1s"], [28.5, 52.7, 2, "42% N 2s, 27% C 2s"], [280.2, 435.4, 4, "99% C 1s", "DFT's"], [391.7, 601.4, 2, "100% N 1s", "DFT's"]], "BEB_cross_section_Å²": {"12 eV": 0.178, "15 eV": 0.804, "20 eV": 2.42, "30 eV": 4.94, "50 eV": 7.11, "70 eV": 7.63, "100 eV": 7.49, "200 eV": 6.0, "500 eV": 3.54, "1000 eV": 2.15}, "its_peak": {"eV": 77, "Å²": 7.65}, "BEB_rate_coefficient_for_Maxwellian_electrons_m³_per_s": {"kT = 2 eV": 1.3e-16, "kT = 3 eV": 1.2e-15, "kT = 5 eV": 8.6e-15, "kT = 10 eV": 4.9e-14}, "agreement": "Its first level, at 10.44 eV, is 2% above ωB97M-V's vertical ionisation energy. Its peak is 7% above that on Hartree–Fock's levels, and its rate at kT = 3 eV is 2% above theirs."}, "in_ωB97M-V": {"dipole_moment_D": 2.09, "mean_polarisability_Å³": 5.29}, "atoms_in_ωB97X-D3(BJ)_Å": "C 0.000 0.000 0.000; C 1.482 -0.215 0.001; N 2.085 -0.702 -1.000; H -0.423 -0.317 -0.953; H -0.465 -0.565 0.814; H -0.229 1.057 0.170; H 2.007 0.075 0.922; H 3.086 -0.776 -0.817", "run_times": ["ωB97X-D3(BJ) relaxations of a neutral species, with its vibrations, and its single points in four functionals and with spin–orbit coupling, and its ions at that structure, its Hartree–Fock orbitals and its dipole in small fields, in PySCF (8 atoms): 149 s on 4 vCPUs (AMD EPYC).", "ωB97X-D3(BJ) single points of a neutral and its cation, with the neutral's Hartree–Fock orbitals and G0W0 levels, in PySCF (8 atoms): 16 s on 4 vCPUs (AMD EPYC)."]}